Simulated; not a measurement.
{"formula": "ScIr2Ga3", "space_group": "Cmcm", "property": "plasma frequency and Fermi velocity", "method": {"name": "r²SCAN", "program": "The DFT code and BoltzTraP2 26.3.1", "known_error": "In our tests on 28 metals, its plasma frequencies missed the measured ones by 13% in the median and were mostly too high, most of all in the magnets Fe and FeSn, at 1.7 and 2.6 times the measured."}, "notes": ["BoltzTraP2 interpolated the bands from 1197 irreducible k-points. The sums over the Fermi surface are at 300 K, without spin–orbit coupling. The plasma frequency is Drude's, unscreened. All electrons are taken to have one mean free path λ, which isn't calculated. Correlations that make electrons heavier are left out."], "values": {"plasma_frequency_eV": 4.52, "rms_fermi_velocity_1e5_m_per_s": 6.09, "resistivity_times_mean_free_path_1e-16_ohm_m2": 15.5, "lowest_plasma_frequency_eV": 3.76, "highest_plasma_frequency_eV": 5.34, "resistivity_times_mean_free_path_along_best_axis_1e-16_ohm_m2": 12.2, "resistivity_times_mean_free_path_along_worst_axis_1e-16_ohm_m2": 19.9}, "structure": {"cell": {"a": 8.905, "b": 7.946, "c": 5.611}, "sites": [["Sc", "4c", 0, 0.1093, 0.25], ["Ir", "8e", 0.2656, 0, 0], ["Ga", "4c", 0, 0.4795, 0.25], ["Ga", "8g", 0.1571, 0.7693, 0.25]], "relaxed_in": "r²SCAN", "starting_structure": "a calculated one from the Alexandria database"}, "ground_state": {"method": "r²SCAN", "program": "dft", "energy_above_hull_meV_per_atom": 92, "magnetic_order": "none"}, "notes_on_the_results": {"notes": ["The plasma frequency is 5.34 eV along b, 4.31 along a and 3.76 along c, with a root mean square of 4.52. On their own k-mesh, these sums have 0.35 states per eV and atom at the Fermi level.", "The resistivity times λ is 12.2 × 10⁻¹⁶ Ω m² along b, 16.4 along a and 19.9 along c, with a harmonic mean of 15.5."]}, "run_times": {"this_property": ["r²SCAN single point with band energies, 7 runs (12 atoms, 240 k-points): from 9 s (bands at 197 k-points) to 1.7 min (bands at 1,197 k-points) on 16 vCPUs, summing to 4.3 min.", "BoltzTraP2, band interpolation and Boltzmann transport, 4 runs (12 atoms, 6 bands): from 6 s (75 irreducible k-points) to 15 s (1,197 irreducible k-points) on 4 vCPUs (AMD EPYC), summing to 39 s.", "Together these used 72 vCPU-minutes."]}}